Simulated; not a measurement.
{"formula": "Rb3Li2HgF8", "space_group": "P-3m1", "property": "plasma frequency and Fermi velocity", "method": {"name": "r²SCAN", "program": "The DFT code and BoltzTraP2 26.3.1", "known_error": "In our tests on 28 metals, its plasma frequencies missed the measured ones by 13% in the median and were mostly too high, most of all in the magnets Fe and FeSn, at 1.7 and 2.6 times the measured."}, "notes": ["BoltzTraP2 interpolated the bands from 724 irreducible k-points. The sums over the Fermi surface are at 300 K, without spin–orbit coupling. The plasma frequency is Drude's, unscreened. All electrons are taken to have one mean free path λ, which isn't calculated. Correlations that make electrons heavier are left out.", "These are the figures of the magnetic order that is given, and can change much with that order.", "The remaining notes are on the crystal's structure and ground state.", "Without a U, r²SCAN can turn an insulating oxide or halide with moments into a metal.", "r²SCAN can give a metal moments that are too large, or that the real one lacks, and can choose the wrong order."], "caution": "The crystal's structure or ground state is in some doubt; see the notes after the results.", "values": {"plasma_frequency_eV": 0.59, "rms_fermi_velocity_1e5_m_per_s": 0.62, "resistivity_times_mean_free_path_1e-16_ohm_m2": 95.0, "lowest_plasma_frequency_eV": 0.3, "highest_plasma_frequency_eV": 0.69, "resistivity_times_mean_free_path_along_best_axis_1e-16_ohm_m2": 72.5, "resistivity_times_mean_free_path_along_worst_axis_1e-16_ohm_m2": 250, "spin_polarisation_of_current_percent": -100}, "structure": {"cell": {"a": 5.95, "c": 7.766}, "sites": [["Rb", "1a", 0, 0, 0], ["Rb", "2d", "1/3", "2/3", 0.3368], ["Li", "2d", "1/3", "2/3", 0.7764], ["Hg", "1b", 0, 0, 0.5], ["F", "2d", "1/3", "2/3", 1], ["F", "6i", 0.1699, 0.8301, 0.6719]], "relaxed_in": "r²SCAN", "starting_structure": "a calculated one from the Alexandria database"}, "ground_state": {"method": "r²SCAN", "program": "dft", "energy_above_hull_meV_per_atom": 64, "magnetic_order": "ferromagnetic"}, "notes_on_the_results": {"notes": ["The plasma frequency is 0.69 eV in the ab plane and 0.30 along c, with a root mean square of 0.59.", "The resistivity times λ is 72.5 × 10⁻¹⁶ Ω m² in the ab plane and 250 along c, with a harmonic mean of 95.0.", "The mean plasma frequency is 0.00 eV for the majority spin and 0.59 eV for the minority spin, which add in squares. In these sums the two spins have 0.00 and 0.59 states per eV and atom. With one relaxation time, the current's spin polarisation is 100%, in favour of the minority spin.", "The remaining notes are on the crystal's structure and ground state.", "The Hg ions lie on a symmetry axis and, by a rough count from the net moment, may have their d level partly filled. Uniform strains that split it led to no clearly lower state, but no run started from a Jahn–Teller distortion that alternates from ion to ion. So r²SCAN could have missed a gap that needs such a distortion, or an order of the orbitals or charges.", "The ground state's Fermi level lies less than 0.1 eV below a gap of about 4.4 eV, with 1 hole between them for every 14 atoms."]}, "run_times": {"this_property": ["r²SCAN single point with band energies, 7 runs (14 atoms, 486 k-points, spin-polarised): from 13 s (bands at 290 k-points) to 52 s (bands at 724 k-points) on 16 vCPUs, summing to 4.2 min.", "BoltzTraP2, band interpolation and Boltzmann transport, 4 runs (14 atoms, 8 bands): from 4 s (50 irreducible k-points) to 7 s (724 irreducible k-points) on 4 vCPUs, summing to 20 s.", "Together these used 68 vCPU-minutes."]}}